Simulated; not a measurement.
{"formula": "Y2Ni3Ge", "space_group": "P6_3/mmc", "property": "orbital make-up of the electronic states", "method": {"name": "r²SCAN, with Löwdin's projections of the states", "program": "our DFT code", "known_error": "In our tests on 61 crystals, our DFT code and VASP agreed within 0.05 eV on a centre and 1 point on a share nine times in ten, but another choice of orbitals often changes a share by 10 to 60% of itself, and typically moves a centre by 0.1 eV, or by 0.3 for an early metal's d and 0.7 for a metal's p."}, "notes": ["Our DFT code projects the states on free atoms' orbitals, made orthogonal by Löwdin's method, and our own script averages over energy, so counts and shares are approximate.", "A shell's centre is the mean energy of the middle 80% of its filled states, over all its element's atoms, and its marks are the means around their 10% and 90% points. Its count includes its share of the bonds, so a formally empty shell has one too.", "Energies are from the Fermi level, and states are counted down to −12 eV, or −17 for Y 4d, Ge 4s and Ge 4p. A shell may have gaps between its marks, so its centre is a mean and needn't be a level. Weight in a distant band can pull a mark far out, and the centre too.", "Densities of states are of both spins, and are converged to about 5%, except beside narrow peaks and in dips. Those at the Fermi level are averaged over about 0.1 eV, so beside a steep edge they take in its tail.", "The rest of the states lies in shells that aren't named, such as most elements' outer s, or in no orbital, as between the atoms. Most metals' empty p shells aren't projected on, so their neighbours' counts and shares take in part of that weight.", "The d shell of Y is wide enough to take in part of the neighbours' states, so its weight in the filled states and at the Fermi level can be too high."], "values": {"filled_shells": {"Y 4d": {"electrons_per_atom": 2.3, "centre_eV": -2.51, "lower_mark_eV": -5.7, "upper_mark_eV": -0.6}, "Ni 3d": {"electrons_per_atom": 8.8, "centre_eV": -1.94, "lower_mark_eV": -3.1, "upper_mark_eV": -0.9}, "Ge 4s": {"electrons_per_atom": 1.4, "centre_eV": -9.39, "lower_mark_eV": -10.2, "upper_mark_eV": -4.9}, "Ge 4p": {"electrons_per_atom": 3.2, "centre_eV": -3.44, "lower_mark_eV": -5.6, "upper_mark_eV": -0.7}}, "states_at_the_fermi_level_per_eV_per_atom": 0.53, "mean_states_per_eV_per_atom_in_ranges_from_the_fermi_level": {"−1.5 to 0 eV": 1.21, "−0.3 to 0 eV": 0.57, "0 to 0.3 eV": 0.56, "0 to 1.5 eV": 0.74}, "shares_at_the_fermi_level_percent": {"Ni 3d": 47, "Y 4d": 28, "Ge 4p": 11, "Ge 4s": 1, "the rest": 13}, "states_at_the_fermi_level_per_eV_per_atom_of_its_element": {"Y 4d": 0.45, "Ni 3d": 0.49, "Ge 4s": 0.021, "Ge 4p": 0.35}}, "structure": {"cell": {"a": 5.209, "c": 8.1}, "sites": [["Y", "4f", "1/3", "2/3", 0.0594], ["Ni", "6h", 0.8326, 0.6652, 0.25], ["Ge", "2a", 0, 0, 0]], "relaxed_in": "r²SCAN", "starting_structure": "a calculated one from the Alexandria database"}, "ground_state": {"method": "r²SCAN", "program": "our DFT code", "energy_above_hull_meV_per_atom": 61, "magnetic_order": "none"}, "notes_on_the_results": {"notes": ["Within 1.5 eV of the Fermi level the density of states, per eV and atom and averaged over about 0.1 eV, is highest (2.65) at −1.25 eV. It stays above half of that from −2.78 to −1.02 eV, which reaches beyond those 1.5 eV. Within 1.5 eV of the Fermi level it is lowest (0.43) at +0.85 eV."]}, "run_times": {"this_property": ["Our DFT code, r²SCAN single point with density of states (12 atoms, 320 k-points, 1,800-point k-mesh for the density of states): 16 s on 16 vCPUs (AMD EPYC)."]}}